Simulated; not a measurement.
{"formula": "MgVNi14", "space_group": "P4/mmm", "property": "relaxed structure and formation energy", "method": {"name": "r²SCAN", "program": "dft", "known_error": "On magnetic metals in our tests, it missed measured formation enthalpies by 0.08 eV per atom and volumes by 2% on average. Its competing phases and elements may have used any of our builds. Put on one zero, their energies agreed within 0.13 meV per atom in nine of ten, but about one magnetic run in fifty ended in another state."}, "notes": ["A learned potential took the relaxation's first steps, and DFT finished it. No distortion of lower symmetry was looked for, except any that an order of spins or orbitals brings, so the crystal may be unstable against one.", "The hull is built from a list of measured and predicted phases of these elements, in the same method. Most of those were relaxed by a learned potential and then loosely by DFT, which in a few left the potential's cell as it was.", "In our tests the cohesive energies of 22 transition metals missed by 0.4 eV per atom on average, and a compound carries its elements' errors in proportion.", "The states at the Fermi level are averaged over about 0.1 eV.", "A label such as Ni1 counts that element's sites, in the structure's order.", "The formation energy is relative to hcp Mg, bcc V and ferromagnetic fcc Ni.", "Our list of phases has no other structure of this formula, so none was compared.", "r²SCAN can give a metal moments that are too large, or that the real one lacks, and can choose the wrong order."], "values": {"formation_energy_eV_per_atom": -0.049, "energy_above_hull_meV_per_atom": 39, "cohesive_energy_eV_per_atom": 4.52, "band_gap_eV": 0.0, "states_at_fermi_level_per_eV_per_atom": 0.96, "unenhanced_sommerfeld_coefficient_mJ_per_K2_per_mol_of_atoms": 2.26, "density_g_per_cm3": 8.55, "volume_Å3_per_atom": 10.89, "magnetic_order": "ferrimagnetic", "kind_of_order_is_decided_in_this_method": true, "net_moment_μB_per_formula_unit": 7.15, "dimensions_of_bonding": 3, "is_polar": false, "nearest_neighbours_Å": {"Ni–Ni": 2.44, "Mg–Ni": 2.49, "V–Ni": 2.49}, "neighbours": {"Mg": "12 Ni (4 at 2.49 and 8 at 2.54 Å) [cuboctahedron]", "V": "12 Ni (4 at 2.49 and 8 at 2.50 Å) [cuboctahedron]", "Ni1 and Ni3": "12 Ni at 2.46 to 2.49 Å [cuboctahedron]", "Ni2": "12 Ni (8 at 2.44 and 4 at 2.49 Å) [cuboctahedron]", "Ni4": "2 Mg at 2.49 Å, 2 V at 2.49 Å and 8 Ni at 2.52 Å [cuboctahedron]", "Ni5": "10 Ni at 2.44 to 2.53 Å, 1 V at 2.50 Å and 1 Mg at 2.54 Å [cuboctahedron]"}, "shortest_distances_of_other_pairs_Å": {"Mg–V": 3.52}, "lowest_mixture_of_other_formulas": [{"formula": "Ni", "share_of_atoms": 0.562}, {"formula": "VNi3", "space_group": "I4/mmm", "share_of_atoms": 0.25, "formation_energy_eV_per_atom": -0.223, "structure_is_from": "the Materials Project"}, {"formula": "MgNi2", "space_group": "P6_3/mmc", "share_of_atoms": 0.188, "formation_energy_eV_per_atom": -0.167, "structure_is_from": "the Materials Project"}], "energy_above_that_mixture_meV_per_atom": 39}, "structure": {"cell": {"a": 4.98, "c": 7.026}, "sites": [["Mg", "1a", 0, 0, 0], ["V", "1c", 0.5, 0.5, 0], ["Ni", "1b", 0, 0, 0.5], ["Ni", "1d", 0.5, 0.5, 0.5], ["Ni", "2e", 0, 0.5, 0.5], ["Ni", "2f", 0, 0.5, 0], ["Ni", "8r", 0.2539, 0.2539, 0.2559]], "relaxed_in": "r²SCAN", "before_relaxation": {"source": "a calculated one from the Alexandria database", "space_group": "P4/mmm", "cell": {"a": 5.04, "c": 7.083}, "sites": [["Mg", "1a", 0, 0, 0], ["V", "1c", 0.5, 0.5, 0], ["Ni", "1b", 0, 0, 0.5], ["Ni", "1d", 0.5, 0.5, 0.5], ["Ni", "2e", 0, 0.5, 0.5], ["Ni", "2f", 0, 0.5, 0], ["Ni", "8r", 0.2543, 0.2543, 0.2552]]}}, "run_times": {"relaxation_and_ground_state": ["The learned potential PET-OMat, first guess at the structure, which DFT may not use (16 atoms): 10 s on 4 vCPUs (Intel Xeon).", "r²SCAN single point (16 atoms, 64 k-points, spin-polarised): 2.2 min on 4 vCPUs (Intel Xeon).", "r²SCAN relaxation (16 atoms, 216 k-points, spin-polarised, 5 steps): 14 s on 16 vCPUs (AMD EPYC).", "r²SCAN single point, 32 runs (16 atoms, 256 k-points, light settings): from 13 s to 2.0 min (spin-polarised) on 4 vCPUs, summing to 39 min.", "r²SCAN single point, 41 runs (16 atoms, spin-polarised): from 13 s to 88 s (both of those: 256 k-points, light settings) on 16 vCPUs, summing to 27 min.", "r²SCAN single point with band energies (16 atoms, 1,210 k-points, bands at 144 k-points, spin-polarised): 1.7 min on 16 vCPUs (Intel Xeon).", "Together these used 10 vCPU-hours."]}}